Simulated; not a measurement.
{"material": "A free film of monoclinic (P2₁/c) ZrO2 with (110) faces, 8 layers of cations thick, at -3% biaxial strain, bare", "series": ["A free film of monoclinic (P2₁/c) ZrO2 with (110) faces, 8 layers of cations thick, bare. What changes is the strain.", "A free film of a compound in the phase monoclinic (P2₁/c) with (110) faces, 8 layers of cations thick, at -3% biaxial strain, bare. What changes is the compound.", "A free film of ZrO2 with faces that come from the fluorite cube's {110}, 8 layers of cations thick, at -3% biaxial strain, bare. What changes is the phase and its face."], "method": "Plane-wave PAW DFT in VASP 6.6.1, with static nuclei and a 600 eV cutoff, on a neutral periodic film of Zr16O32 with 14 Å of vacuum and a dipole correction. It was cut from the crystal's r²SCAN+rVV10 structure (indexed on a cell of 5.130, 5.234 and 5.291 Å at 90.0°, 99.1° and 90.0°), with a face of 5.133 × 7.108 Å at 96.4°. Energies are on a 2×1 k-mesh that is shifted off Γ. Levels are on a 2×2 one with Γ, which can miss a band's edge, and so are HSE06's energies, as differences from r²SCAN+rVV10's. One-shot HSE06 is HSE06's energy and levels on r²SCAN+rVV10's orbitals, without self-consistency. There is no vibrational energy, substrate or electrode. The learned potential PET-MAD, with an electrostatic term of ours, relaxed 232 arrangements of a face on 1 cut between the layers of cations, with the inside held, and then 24 whole films. It also relaxed 1 start made from the forms that like films take at another thickness or strain, in a smaller cell or in a like compound. With steps from PET-MAD, r²SCAN+rVV10 relaxed 1 structure. No larger cell was searched, and no other phase unless this film or a like one fell into it. Every atom was free, with no symmetry. The other functionals' values are single points on that structure and on its crystal's. By our own marks, a film keeps its phase if at most a twentieth of its middle layers' bonds break, as few are new, and as vectors they lie within 0.42 Å of the crystal's on average. A bond that moves by over 1.2 Å counts as broken.", "known_errors": ["r²SCAN+rVV10's bare surface energies, as means over Wulff shapes, against 17 measured on oxides, nearly all by calorimetry on powders: 28% off on average (our mark is 25%), and 7 are too large in size; the changes between them are 79% off (mark 50%), and 37 of 49 go the right way. This missed our marks. The measurements disagree too: monoclinic ZrO2 has 3.45 J/m² by its heat of solution (Radha et al., 2009), and 1.93 by that of adsorbing water (Drazin and Castro, 2015).", "r²SCAN+rVV10's shifts of the outer atoms, against 18 from diffraction on TiO2, Al2O3, MgO and ZnO: 64% off on average (our mark is 40%), and 12 are too large in size; 16 of 18 have the right sign. This missed our marks.", "The crystals' ionisation energies in HSE06, one-shot or self-consistent, against 9 from photoemission on oxides and GaN: 7% off on average (our mark is 10%), and 3 are too large in size; the changes between them are 71% off (mark 50%), and 24 of 27 go the right way. This missed our marks.", "A search with twice the effort, from another seed, found a lower form, by over 0.02 J/m², in 0 of 40 bare films that keep their phase. The largest gain was 0.00 J/m², or 0% of their mean surface energy.", "The records give the forms so found, but a film with no such start may have missed as much.", "In PBEsol, Quantum ESPRESSO's energies for each area differ from VASP's by 1.1% on average, in 82 of our bare films.", "On average over the 319 of our bare ZrO2 films that had both, one-shot HSE06 differs from self-consistent HSE06 by 0.2% in the energy for each area, +0.05 eV (+0.6%) in the ionisation energy and +0.12 eV (+2.4%) in the gap."], "thickness_at_the_crystal's_density_nm": 1.48, "r²SCAN+rVV10_phase": "Of the 78 bonds that its middle has as cut, it has broken 0, and it has made 0 new. As vectors they lie 0.10 Å from the crystal's. The coordination there is 6.8. So it keeps its phase.", "energies": {"about": "The film's energy over that of its crystal under the same strain, for the area of its two faces, so it's their mean.", "surface_energy_J_per_m2": {"r²SCAN+rVV10": 1.899, "r²SCAN": 1.659, "PBEsol": 1.52, "LDA": 1.715, "one-shot HSE06": 1.515, "HSE06": 1.512, "spread_as_percent_of_the_main_value": 20}, "the_compound's_usual_phase": "monoclinic (P2₁/c)", "the_film's_energy_over_that_phase's_crystal_meV_per_cation": {"r²SCAN+rVV10": 601.5, "r²SCAN": 549.3, "PBEsol": 486.6, "LDA": 510.2, "one-shot HSE06": 500.1, "HSE06": 499.7}, "its_own_crystal's_part_of_that_meV_per_cation": {"r²SCAN+rVV10": 64.3, "r²SCAN": 80.1, "PBEsol": 56.6, "LDA": 25.1, "one-shot HSE06": 71.5, "HSE06": 72.1}}, "r²SCAN+rVV10_stress": {"about": "The film's stress beyond its crystal's, as the mean of its two faces. It's positive where a face would shrink, and x is along the cell's first axis.", "surface_stress_N_per_m": {"xx": -4.12, "yy": 0.49, "xy": 0.71}, "the_crystal's_own_GPa": {"xx": -7.01, "yy": -13.47, "xy": -0.85}}, "levels_eV": {"the_top's_vacuum_over_the_bottom's": {"r²SCAN+rVV10": 0.0, "r²SCAN": 0.0, "PBEsol": 0.0, "LDA": 0.0, "HSE06": 0.0}, "about_the_edges": "Against the vacuum beside each face. The film's own edges are its last filled and first empty levels, wherever in the film they lie. The crystal's edges are those of the bulk, placed by the mean potential at the middle layers' cations, so they leave out surface states and confinement.", "the_film's_own_edges": {"r²SCAN+rVV10": {"top": {"ionisation_energy": 5.9, "electron_affinity": 1.84}, "bottom": {"ionisation_energy": 5.9, "electron_affinity": 1.84}, "gap": 4.07}, "one-shot HSE06": {"top": {"ionisation_energy": 6.66, "electron_affinity": 1.43}, "bottom": {"ionisation_energy": 6.66, "electron_affinity": 1.43}, "gap": 5.22}, "HSE06": {"top": {"ionisation_energy": 6.59, "electron_affinity": 1.48}, "bottom": {"ionisation_energy": 6.59, "electron_affinity": 1.48}, "gap": 5.11}}, "the_crystal's_edges": {"r²SCAN+rVV10": {"top": {"ionisation_energy": 6.31, "electron_affinity": 1.73}, "bottom": {"ionisation_energy": 6.31, "electron_affinity": 1.73}, "gap": 4.58}, "one-shot HSE06": {"top": {"ionisation_energy": 7.05, "electron_affinity": 1.29}, "bottom": {"ionisation_energy": 7.05, "electron_affinity": 1.29}, "gap": 5.76}, "HSE06": {"top": {"ionisation_energy": 6.99, "electron_affinity": 1.3}, "bottom": {"ionisation_energy": 6.99, "electron_affinity": 1.3}, "gap": 5.69}}}, "r²SCAN+rVV10_structure": {"about": "Coordinations are Hoppe's effective ones, with their weighted bond lengths. An anion's charge is Bader's, with its hydrogens'. A face's anions are those down to 1.2 Å under its outer layer of cations.", "space_group_within_0.05_A": "P-1", "its_cut_leaves_two_like_faces": true, "the_crystal": {"coordination": 6.8, "bond_A": 2.127, "bader_charge_e": 2.67, "anions": ["4 O on 3 cations at 2.10 Å, -1.32 e", "4 O on 4 cations at 2.18 Å, -1.35 e"]}, "layers_of_cations_from_the_top": {"coordination": [5.4, 6.6, 6.8, 6.7, 6.7, 6.8, 6.6, 5.4], "bond_A": [2.058, 2.119, 2.12, 2.124, 2.124, 2.12, 2.119, 2.058], "bader_charge_e": [2.59, 2.64, 2.67, 2.66, 2.66, 2.67, 2.64, 2.59]}, "spacings_between_them_A": [1.368, 2.256, 1.524, 2.161, 1.524, 2.256, 1.368], "their_changes_from_the_crystal's_percent": [-14.8, 7.5, -5.0, 3.0, -5.0, 7.5, -14.8], "each_face's_anions_and_any_foreign_ones_inside": {"top": ["1 O on 2 cations at 1.98 Å, -1.24 e", "4 O on 3 cations at 2.09 Å, -1.31 e"], "bottom": ["1 O on 2 cations at 1.98 Å, -1.24 e", "4 O on 3 cations at 2.09 Å, -1.31 e"]}, "cell_A": [[5.133, 0.0, 0.0], [-0.79, 7.064, 0.0], [0.0, 0.0, 27.3]], "fractional_positions": {"O": "0.4500 0.4652 0.7441; 0.9632 0.4888 0.7425; 0.5871 0.8678 0.7385; 0.0989 0.9659 0.7292; 0.8080 0.2032 0.6921; 0.3141 0.2925 0.6657; 0.9762 0.6929 0.6640; 0.4630 0.6879 0.6603; 0.5353 0.9915 0.6105; 0.0342 0.0097 0.6084; 0.6989 0.3832 0.6058; 0.2142 0.4922 0.5756; 0.8617 0.7175 0.5609; 0.3762 0.8354 0.5298; 0.0502 0.2021 0.5270; 0.5481 0.2159 0.5255; 0.6060 0.5173 0.4745; 0.1039 0.5309 0.4730; 0.7779 0.8977 0.4702; 0.2924 0.0156 0.4391; 0.9400 0.2409 0.4244; 0.4553 0.3498 0.3942; 0.1199 0.7233 0.3916; 0.6188 0.7416 0.3895; 0.6913 0.0452 0.3397; 0.1781 0.0401 0.3360; 0.8398 0.4408 0.3342; 0.3459 0.5297 0.3079; 0.0557 0.7672 0.2707; 0.5675 0.8649 0.2615; 0.1911 0.2443 0.2575; 0.7043 0.2677 0.2559", "Zr": "0.1555 0.2545 0.7307; 0.2500 0.7114 0.7256; 0.6898 0.4597 0.6814; 0.7627 0.9266 0.6747; 0.2320 0.7624 0.5992; 0.3212 0.2328 0.5916; 0.7652 0.9760 0.5430; 0.8455 0.4498 0.5362; 0.3087 0.2833 0.4639; 0.3889 0.7571 0.4570; 0.8328 0.5002 0.4084; 0.9221 0.9706 0.4008; 0.3916 0.8064 0.3253; 0.4644 0.2733 0.3186; 0.9044 0.0216 0.2744; 0.9988 0.4785 0.2693"}}, "run_times": ["a crystal's r²SCAN+rVV10 relaxation in VASP, with steps from PET-MAD, 2 runs (12 atoms): 274 to 690 s each on 16 vCPUs (AMD EPYC).", "a search of the faces with the learned potential PET-MAD, 2 runs (48 atoms): 140 to 324 s each on 16 vCPUs (AMD EPYC).", "a film's r²SCAN+rVV10 relaxation in VASP, with steps from PET-MAD (48 atoms): 306 s on 16 vCPUs (AMD EPYC).", "relaxations with the learned potential PET-MAD (48 atoms): 25 s on 8 vCPUs (AMD EPYC).", "a film's single points in VASP, in r²SCAN+rVV10, r²SCAN, PBEsol and the LDA, with Bader's charges by critic2 (48 atoms): 588 s on 16 vCPUs (AMD EPYC).", "a film's one-shot HSE06 single point in VASP, after one in r²SCAN+rVV10 (48 atoms): 763 s on 16 vCPUs (AMD EPYC).", "a film's HSE06 single point in VASP, after one in r²SCAN+rVV10 (48 atoms): 5,008 s on 32 vCPUs (AMD EPYC).", "a crystal's single points in VASP, in r²SCAN+rVV10, r²SCAN, PBEsol and the LDA, with Bader's charges by critic2, 2 runs (12 atoms): 163 to 164 s each on 8 vCPUs (AMD EPYC, Intel Xeon).", "a crystal's one-shot HSE06 single point in VASP, after one in r²SCAN+rVV10, 3 runs (12 atoms): 160 to 197 s each on 8 vCPUs (AMD EPYC, Intel Xeon).", "a crystal's HSE06 single point in VASP, after one in r²SCAN+rVV10, 3 runs (12 atoms): 771 to 1,148 s each on 32 vCPUs (AMD EPYC, Intel Xeon).", "a crystal's single points in VASP, in r²SCAN+rVV10, r²SCAN, PBEsol and the LDA, with Bader's charges by critic2 (12 atoms): 179 s on 16 vCPUs (AMD EPYC)."]}